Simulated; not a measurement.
{"formula": "CsCdBi", "space_group": "P4/nmm", "property": "electric field gradients and quadrupole couplings", "method": {"name": "r²SCAN+rVV10", "program": "dft", "known_error": "In our tests on 74 crystals, 83 quadrupole couplings of various elements lay typically 10% from the measured ones, and within 25% four times in five, though small ones can be far off."}, "notes": ["The gradients are for atoms at rest. Vzz is the tensor's principal value of largest size. A coupling is the size of eQVzz/h, for the isotope's tabulated quadrupole moment Q (Stone, IAEA, INDC(NDS)-0833, 2021, and for Bi arXiv:2503.19488). The gradients are calculated with harder PAW data than usual, which can change the gradients at elements other than Bi by about a tenth.", "Spin–orbit coupling is left out, which can move the gradients at and beside Bi. In our tests it moved some heavy elements' by next to nothing, and Bi's in Bi₂Se₃ by over half."], "caution": "Some of these results are doubtful; see the notes after them.", "structure": {"origin_choice": 2, "cell": {"a": 5.041, "c": 8.94}, "sites": [["Cs", "2c", 0.25, 0.25, 0.3441], ["Cd", "2a", 0.75, 0.25, 0], ["Bi", "2c", 0.25, 0.25, 0.8086]], "relaxed_in": "r²SCAN+rVV10", "starting_structure": "a calculated one from the Open Quantum Materials Database"}, "values": {"sites": {"Cs": {"Vzz_1e21_V_per_m2": 0.7, "asymmetry": 0.0, "isotope": "133Cs", "quadrupole_coupling_size_MHz": 0.058, "highest_NQR_line_MHz": 0.012}, "Cd": {"Vzz_1e21_V_per_m2": -1.02, "asymmetry": 0.0}, "Bi": {"Vzz_1e21_V_per_m2": -4.85, "asymmetry": 0.0, "Vzz_axis": "along c", "isotope": "209Bi", "quadrupole_coupling_size_MHz": 49.5, "highest_NQR_line_MHz": 8.26}}}, "ground_state": {"method": "r²SCAN+rVV10", "program": "dft", "energy_above_hull_meV_per_atom": 0, "magnetic_order": "none"}, "notes_on_the_results": {"notes": ["By Löwdin's projections, Bi's p orbital along the axis of Vzz holds 1.43 electrons, and the two across it 1.36 each on average. These counts move charge from anions to cations, so they compare only between sites with like neighbours, and to about 0.03 electron. In our tests an imbalance of under 0.2 electron followed the gradient poorly.", "At Cs and Cd, a coarser mesh of k-points may change the gradient by up to a quarter, or by 0.04 × 10²¹ V/m² where it is small.", "The remaining notes are on the crystal's structure and ground state.", "An estimate puts this formula's other structure higher. It rests on a stored DFT result in the DFT code's r²SCAN, shifted by a fit to the scale of the DFT code's r²SCAN+rVV10. Only the shift depends on a structure that a learned potential relaxed.", "Spin–orbit coupling takes the ground state's density of states at the Fermi level from 0.12 to 0.09 per eV per atom."]}, "run_times": {"this_property": ["r²SCAN+rVV10 single point with electric field gradients (6 atoms, 1,728 k-points, 800 eV cutoff): 41 s on 16 vCPUs (Intel Xeon).", "r²SCAN+rVV10 single point with electric field gradients (6 atoms, 810 k-points, 800 eV cutoff): 84 s on 4 vCPUs (Intel Xeon).", "r²SCAN+rVV10 single point (6 atoms, 384 k-points): 28 s on 4 vCPUs (Intel Xeon).", "Together these used 18 vCPU-minutes."]}}